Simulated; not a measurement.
{"formula": "La2MnIr3", "space_group": "R-3m", "property": "relaxed structure and formation energy", "method": {"name": "r²SCAN", "program": "our DFT code", "known_error": "On magnetic metals in our tests, it missed measured formation enthalpies by 0.08 eV per atom and volumes by 2% on average. Its competing phases and elements may have used one too. Put on one zero, their energies agreed within 0.13 meV per atom in nine of ten, but about one magnetic run in fifty ended in another state."}, "notes": ["A learned potential took the relaxation's first steps, and DFT finished it. No distortion of lower symmetry was looked for, except any that an order of spins or orbitals brings, so the crystal may be unstable against one.", "The values with spin–orbit coupling rest on a further run, with no atom moved and the spins started along c. All the others leave it out. In our tests on six compounds, our DFT code and VASP differed by 0.01 eV per atom on average in the coupling's effect on the formation energy.", "The hull is built from a list of measured and predicted phases of these elements, in the same method. Most of those were relaxed by a learned potential and then loosely by DFT, which in a few left the potential's cell as it was.", "In our tests the cohesive energies of 22 transition metals missed by 0.4 eV per atom on average, and a compound carries its elements' errors in proportion.", "The states at the Fermi level are averaged over about 0.1 eV.", "The formation energy is relative to double hcp La, antiferromagnetic δ-Mn (lower in r²SCAN than its usual form) and fcc Ir.", "Our list of phases has no other structure of this formula, so none was compared.", "r²SCAN can give a metal moments that are too large, or that the real one lacks, and can choose the wrong order."], "caution": "Some of these results are doubtful; see the notes after them.", "structure": {"cell": {"a": 5.659, "c": 12.402}, "sites": [["La", "6c", 0, 0, 0.3731], ["Mn", "3a", 0, 0, 0], ["Ir", "9d", 0.5, 0, 0.5]], "relaxed_in": "r²SCAN", "before_relaxation": {"source": "a guess, made by putting other elements into another crystal's structure, and relaxing or resizing it with learned potentials", "space_group": "R-3m", "cell": {"a": 5.626, "c": 12.45}, "sites": [["La", "6c", 0, 0, 0.3753], ["Mn", "3a", 0, 0, 0], ["Ir", "9d", 0.5, 0, 0.5]]}}, "values": {"formation_energy_eV_per_atom": -0.709, "energy_above_hull_meV_per_atom": 0, "cohesive_energy_eV_per_atom": 6.12, "band_gap_eV": 0.0, "states_at_fermi_level_per_eV_per_atom": 0.63, "unenhanced_sommerfeld_coefficient_mJ_per_K2_per_mol_of_atoms": 1.49, "density_g_per_cm3": 13.17, "volume_Å3_per_atom": 19.11, "magnetic_order": "antiferromagnetic", "kind_of_order_is_decided_in_this_method": true, "net_moment_μB_per_formula_unit": 0.0, "formation_energy_with_spin_orbit_eV_per_atom": -0.699, "band_gap_with_spin_orbit_eV": 0.0, "states_at_fermi_level_with_spin_orbit_per_eV_per_atom": 0.65, "dimensions_of_bonding": 3, "is_polar": false, "nearest_neighbours_Å": {"Mn–Ir": 2.63, "La–Ir": 3.04}, "neighbours": {"La": "9 Ir (3 at 3.04 and 6 at 3.24 Å), 4 La (1 at 3.15 and 3 at 3.41 Å) and 3 Mn at 3.30 Å", "Mn": "6 Ir at 2.63 Å and 6 La at 3.30 Å [icosahedron]", "Ir": "2 Mn at 2.63 Å, 4 Ir at 2.83 Å and 6 La (2 at 3.04 and 4 at 3.24 Å) [icosahedron]"}, "lowest_mixture_of_other_formulas": [{"formula": "LaIr", "space_group": "P6_3/mmc", "share_of_atoms": 0.5, "formation_energy_eV_per_atom": -0.8, "structure_is_from": "Alexandria"}, {"formula": "LaIr2", "space_group": "Fd-3m", "share_of_atoms": 0.25, "formation_energy_eV_per_atom": -0.781, "structure_is_from": "the Materials Project"}, {"formula": "Mn2Ir", "space_group": "Cmcm", "share_of_atoms": 0.25, "formation_energy_eV_per_atom": -0.408, "structure_is_from": "Alexandria"}], "energy_above_that_mixture_meV_per_atom": -12}, "notes_on_the_results": {"notes": ["The relaxed crystal is itself among the listed phases, one built by analogy with a form of La₂RhIr₃.", "In its magnetic order, a distortion strains the crystal by up to 0.3%, which is averaged out in the structure that is given."]}, "run_times": {"relaxation_and_ground_state": ["The learned potential PET-OMat, first guess at the structure, which DFT may not use (6 atoms): 10 s on 4 vCPUs (AMD EPYC).", "Our DFT code, r²SCAN single point, 6 runs (spin-polarised): from 8 s (6 atoms, 80 k-points) to 24 s (6 atoms, 784 k-points) on 4 vCPUs, summing to 90 s.", "Our DFT code, r²SCAN single point, 5 runs (12 atoms, spin-polarised): from 14 s (250 k-points, light settings) to 32 s (392 k-points) on 16 vCPUs (AMD EPYC), summing to 98 s.", "Our DFT code, r²SCAN relaxation, 3 runs (spin-polarised): from 10 s (6 atoms, 7×7×7 k-mesh, 5 steps) to 33 s (12 atoms, 168 k-points, 6 steps) on 16 vCPUs (AMD EPYC), summing to 61 s.", "Our DFT code, r²SCAN single point with band energies (12 atoms, 392 k-points, bands at 301 k-points, spin-polarised): 76 s on 16 vCPUs (AMD EPYC).", "Our DFT code, r²SCAN single point with density of states (12 atoms, 90 k-points, 720-point k-mesh for the density of states, spin-polarised): 25 s on 16 vCPUs (AMD EPYC).", "Our DFT code, r²SCAN+SOC single point with density of states (12 atoms, 90 k-points, 720-point k-mesh for the density of states): 15 min on 16 vCPUs (AMD EPYC).", "Together these used 5.4 vCPU-hours."]}}